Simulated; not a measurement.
{"formula": "Na2Ag2TiS4", "space_group": "I-42m", "property": "Bader charges", "method": {"name": "r²SCAN+rVV10, with Bader's analysis of the density", "program": "our DFT code", "known_error": "In our tests on over 100 crystals, our DFT code's and VASP's mean charges of an element differed by 0.01 e in the median, and by about 0.3 e at most, in perchlorates, where our DFT code's match a calculation with all the electrons."}, "notes": ["A Bader charge is not an oxidation state: in a salt it's usually smaller, and in an alloy it also counts how the atoms share the space.", "Our own script averages the atoms' charges, and gives any maximum of the density on a bond between two like atoms of a non-metal or metalloid to those atoms.", "The remaining notes are on the crystal's structure and ground state.", "r²SCAN+rVV10 puts Cu's and Ag's filled d levels too high, so such a compound's gap is typically 0.6 to 1.1 eV too narrow, and can close."], "structure": {"cell": {"a": 6.046, "c": 11.919}, "sites": [["Na", "4e", 0, 0, 0.2925], ["Ag", "4c", 0, 0.5, 0], ["Ti", "2a", 0, 0, 0], ["S", "8i", 0.2131, 0.2131, 0.1148]], "relaxed_in": "r²SCAN+rVV10", "starting_structure": "a calculated one, made by putting other elements into a structure from the Materials Project or the Crystallography Open Database and relaxing it with the learned potential PET-OMat"}, "values": {"mean_charges_e": {"Na": 0.87, "Ag": 0.35, "Ti": 1.76, "S": -1.05}, "mean_basin_volumes_Å3": {"Na": 10.4, "Ag": 24.2, "Ti": 9.8, "S": 34.7}}, "ground_state": {"method": "r²SCAN+rVV10", "program": "our DFT code", "energy_above_hull_meV_per_atom": 27, "magnetic_order": "none"}, "run_times": {"this_property": ["Our DFT code, r²SCAN+rVV10 single point with Bader charges (9 atoms, 200 k-points): 54 s on 4 vCPUs (Intel Xeon)."]}}